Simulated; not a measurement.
{"formula": "Ga2TeS2", "space_group": "I4_1md", "property": "doping limits", "method": {"name": "r²SCAN+rVV10 supercells of the charged native defects, at one k-point, corrected for their size, and set against HSE06's band edges", "program": "VASP 6.6.1, with our DFT code for the band edges and the permittivity, and pydefect 0.10.1 for the correction", "known_error": "Where two crystals' limits differed by 0.75 eV or more, the one with the lower value had reached the higher measured carrier density in 26 of 26 p-type pairs, mostly against three oxides, and 36 of 47 n-type ones, and in wide gaps the limits can be too hopeful by 0.7 eV or more."}, "notes": ["The limits are from vacancies of Ga, Te and S; interstitial Ga, Te and S; the antisites S on Ga, Te on Ga, Ga on S and Ga on Te. Net charges are in brackets, with any spin. With its electrons paired, each is taken at its usual charges, or, if it has none, at growing charges of both signs, up to one that is too great for it, and beyond 4 only as far as its ions' full charges lead. Unpaired electrons are tried where one of those states has a level for them. A listed state needn't be the defect's stable one anywhere in the gap, and at a high charge may include carriers that the host traps beside it. The supercell has 50 atoms, and its images lie 10.1 Å apart. There, at one mean-value k-point, away from Γ, VASP relaxed 61 defect structures with PBEsol, and then, with r²SCAN+rVV10, each defect's best at each charge that it held. A relaxation stops, often at its first step in the second functional, once it is predicted to gain under 4 meV more in the first or 8 meV in the second, and that gain is counted. One that runs out of steps may have up to 50 meV left. The size correction (after Kumagai and Oba) uses a static permittivity of 7.4 to 9.1 by axis.", "A limit is the Fermi level at which the first of these native defects costs nothing, and says nothing of whether a dopant dissolves or is shallow.", "The remaining notes are on the crystal's structure and ground state.", "The gap in r²SCAN+rVV10 is typically 20 to 30% too narrow, by our tests.", "With spin–orbit coupling a gap in r²SCAN+rVV10 is usually too narrow, so it needn't be nearer the real one than the gap without."], "values": {"host_band_gap_eV": 3.02, "p_type_limit_above_valence_band_eV": 0.1, "n_type_limit_below_conduction_band_eV": 0.4, "growth_for_these_limits": "the best for each doping"}, "structure": {"cell": {"a": 7.079, "c": 10.117}, "sites": [["Ga", "8b", 0, 0.2222, 0], ["Te", "4a", 0, 0, 0.5883], ["S", "8b", 0, 0.2579, 0.2248]], "relaxed_in": "r²SCAN+rVV10", "starting_structure": "a calculated one from the Materials Project"}, "ground_state": {"method": "r²SCAN+rVV10", "program": "our DFT code", "energy_above_hull_meV_per_atom": 0, "magnetic_order": "none"}, "notes_on_the_results": {"notes": ["Aligned by the mean electrostatic potential, HSE06's valence-band top lies 0.30 eV below r²SCAN+rVV10's, and its conduction-band bottom 0.28 eV above r²SCAN+rVV10's, whose gap is 2.43 eV with the supercell's settings. These values leave out spin–orbit coupling, which narrows the ground state's gap by 0.12 eV. The chemical potentials are bounded by the crystal's competing phases, calculated in our DFT code with r²SCAN+rVV10 at 0 K. Any lower form of its own formula is ignored.", "p-type limit: 0.10 eV, counted from the valence-band top into the gap. With the Fermi level there, interstitial Ga (3+) costs nothing. The mean of this limit and that from DD-RSH-CAM's edge is too near zero to tell whether p-type doping is hindered. This is in the growth that favours p-type doping most, with chemical potentials, counted from the elements at 0 K, of −1.09 eV for Ga, 0.00 eV for Te and −0.63 eV for S, in equilibrium with elemental Te and solid Ga₂S₃ from the Materials Project.", "In that growth, with the Fermi level at the valence-band top, the formation energies, in the order in which the donors would pin it, are −0.29 eV for interstitial Ga (3+), 0.28 eV for interstitial Ga (2+, spin 1/2), 1.38 eV for Te on Ga (3+), 1.57 eV for Ga on S (3+), 1.18 eV for the S vacancy (2+), 1.35 eV for Te on Ga (2+, spin 1/2), 2.88 eV for Ga on S (4+, spin 1/2), 4.36 eV for Ga on S (5+), 1.78 eV for Ga on S (2+, spin 1/2), 1.94 eV for the Te vacancy (2+), 1.06 eV for interstitial Ga (+), 3.19 eV for Ga on Te (3+), 2.24 eV for S on Ga (2+, spin 1/2), 1.37 eV for Te on Ga (+), 2.86 eV for Ga on Te (2+, spin 1/2), 2.16 eV for Ga on S (+), 2.16 eV for S on Ga (+), 2.35 eV for the Te vacancy (+, spin 1/2), 2.47 eV for Ga on Te (+) and 2.70 eV for the S vacancy (+, spin 1/2). Where a defect costs more at a greater charge, by these energies it never takes that charge with the Fermi level in the gap. For S on Ga (3+) there is only a rough estimate from PBEsol, by which it would pin the Fermi level later. Interstitial Ga (3+) has 2 S at 2.34 to 2.37 Å and 2 Te at 2.68 Å.", "n-type limit: 0.40 eV, counted from the conduction-band bottom into the gap. With the Fermi level there, the Ga vacancy (3−) costs nothing. This is in the growth that favours n-type doping most, with chemical potentials, counted from the elements at 0 K, of −0.48 eV for Ga, −0.35 eV for Te and −1.07 eV for S, in equilibrium with solid GaS from the Materials Project and solid GaTe from the Materials Project.", "In that growth, with the Fermi level at the conduction-band bottom, the formation energies, in the order in which the acceptors would pin it, are −1.21 eV for the Ga vacancy (3−), −0.32 eV for the Ga vacancy (2−, spin 1/2), −0.32 eV for the S vacancy (2−), −0.10 eV for the Te vacancy (2−), 0.13 eV for the S vacancy (3−, spin 1/2), 0.30 eV for Ga on Te (3−), 0.54 eV for interstitial S (2−), 0.93 eV for Ga on S (3−), 0.81 eV for Ga on Te (2−, spin 1/2), 0.96 eV for Ga on S (2−, spin 1/2), 0.57 eV for the S vacancy (−, spin 1/2), 1.24 eV for interstitial Te (2−), 0.80 eV for the Te vacancy (−, spin 1/2), 0.99 eV for Ga on Te (−), 1.22 eV for interstitial S (−, spin 1/2), 1.33 eV for Ga on S (−) and 1.54 eV for interstitial Te (−, spin 1/2). Where a defect costs more at a greater charge, by these energies it never takes that charge with the Fermi level in the gap. Around the Ga vacancy (3−), its 3 nearest S (at first 2.29 to 2.34 Å away) move about 0.1 Å outwards, and its nearest Te (at first 2.56 Å away) moves by under 0.05 Å on average.", "HSE06 often falls short in a gap this wide. DD-RSH-CAM, a hybrid whose exact exchange follows the crystal's screening in r²SCAN, puts the band edges 3.5 eV apart, by our DFT code and without spin–orbit coupling. With its edges in place of HSE06's, the same defects would give a p-type limit of 0.27 eV and an n-type limit of 0.70 eV. In our tests on four oxides and nitrides, published n-type limits lay within about 0.2 eV of DD-RSH-CAM's, and three p-type ones between the two hybrids'.", "Ga on Te (5+) and Ga on Te (4+) are left out, since each doesn't hold that charge here, and takes electrons from the valence band or from distant atoms. Whether a defect holds a charge was tested only in PBEsol or r²SCAN, so a state that is left out might be held with the Fermi level between r²SCAN's band edge and HSE06's. The p-type limit lies beyond r²SCAN's own band edge, so such a state could pin the Fermi level sooner. A hole or an electron in a wide orbital that is made of a band's own states is taken to move with that band's edge from r²SCAN to HSE06. The formation energies above include that change, which is 0.61 eV for Ga on S (5+) and 0.30 eV for Ga on S (4+, spin 1/2)."]}, "run_times": {"this_property": ["Our DFT code, r²SCAN single point, 2 runs (10 atoms): 7 s (75 k-points) and 13 s (144 k-points) on 4 vCPUs.", "Our DFT code, r²SCAN single point with band energies, 3 runs (10 atoms, 75 k-points): from 12 s (bands at 4 k-points) to 16 s (bands at 43 k-points) on 4 vCPUs, summing to 42 s.", "Our DFT code, HSE06 single point with band energies (10 atoms, 75 k-points, bands at 2 k-points): 81 s on 16 vCPUs (AMD EPYC).", "Our DFT code, r²SCAN DFPT Γ-point phonons, permittivity and Born charges with their ground state (10 atoms, 75 k-points, further k-points of its own for the field's response): 33 s on 16 vCPUs (AMD EPYC).", "pydefect, finite-size charge corrections, 99 runs: 2 to 5 s each on 4 vCPUs (AMD EPYC), summing to 4.5 min.", "Our DFT code, r²SCAN DFPT permittivity and Born charges with their ground state (10 atoms, 75 k-points, further k-points of its own for the field's response): 14 s on 16 vCPUs (AMD EPYC).", "Our DFT code, RPA@r²SCAN dielectric matrix at one q-point with its ground state (10 atoms, 4 k-points, 1,058 empty bands, 150 eV screening cutoff): 38 s on 16 vCPUs (AMD EPYC).", "Our DFT code, DD-RSH-CAM single point (10 atoms, 75 k-points): 79 s on 16 vCPUs (AMD EPYC).", "Our DFT code, DD-RSH-CAM's screened stand-in single point with band energies (10 atoms, 75 k-points, bands at 2 k-points): 1.7 min on 16 vCPUs (AMD EPYC).", "Its runs, timed or not, include those on the perfect crystal, and any on an element, but not those behind its hull of competing phases."]}}